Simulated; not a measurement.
{"series": "A molecule breaks one of a surface atom's bonds (the etchant: HX; the proton's relay: none; the surface: Si₀.₅Ge₀.₅(100)-(2×1), with one X on each dimer atom; the site: atom 49, (*Ge)(*Si)SiX₂; the bond: to *Ge (a back bond); the atom's end groups: X₂; the atom's bonds to the solid: 2; the earlier steps: 1 × X₂)", "what_changes": "the halogen X", "about": "These values are gathered from the members' own records, and the series may have further members that aren't given here. A pair of members is compared in the methods that have both. The methods disagree on it if two put it in opposite orders, each by more than any stated margin, and it's otherwise too close to tell if one is within that margin. Signs are counted likewise. A percentage is null where the mean size is within the margin. Agreement between methods doesn't show that they're right.", "quantities": [{"quantity": "the barrier from the lowest earlier minimum on the surface to the saddle, in eV", "methods_and_checks": [{"for": ["F"], "about": "Plane-wave PAW DFT on slabs in the DFT code, with no zero-point terms. A learned potential proposed the structures, r²SCAN+rVV10 converged them, and any other method is a single point on those. Where 17 saddles from the same search were set against experiments, mostly for small molecules on silicon and metals, r²SCAN+rVV10's energy from the gas was off by 0.38 eV on average (70% of their mean size), and too low in 16. Against seven measured activation energies of eliminations from silanes, halodisilanes and germanes in the gas, r²SCAN+rVV10 with zero-point terms was off by 0.18 eV on average (8%), and missed our mark on the changes between like reactions (0.28 eV off, or about 100% of their mean size). On those molecules ωB97M-V (7%) and CCSD(T) (5%) met our marks. The highest step of one atom's removal didn't predict the measured activation energies of eight whole etches of Si and SiO₂, and missed our mark. Three of those, all by halogens or their atoms, had a stage for which no path to a stable product was found, and the other five were off by 0.8 eV on average (about 80%). RPBE has no dispersion term, so can put a state that dispersion binds, as it does a large adsorbed molecule, far too high. The methods' agreement is therefore also counted without it. A value “on a cluster” is a hybrid's on the slab, corrected to the named method on a cluster that is cut from it, and so isn't independent of that hybrid's."}, {"for": ["Cl"], "about": "Plane-wave PAW DFT on slabs in the DFT code, with no zero-point terms. A learned potential proposed the structures, r²SCAN+rVV10 converged them, and any other method is a single point on those. Where 17 saddles from the same search were set against experiments, mostly for small molecules on silicon and metals, r²SCAN+rVV10's energy from the gas was off by 0.38 eV on average (70% of their mean size), and too low in 16. Against seven measured activation energies of eliminations from silanes, halodisilanes and germanes in the gas, r²SCAN+rVV10 with zero-point terms was off by 0.18 eV on average (8%), and missed our mark on the changes between like reactions (0.28 eV off, or about 100% of their mean size). On those molecules ωB97M-V (7%) and CCSD(T) (5%) met our marks. The highest step of one atom's removal didn't predict the measured activation energies of eight whole etches of Si and SiO₂, and missed our mark. Three of those, all by halogens or their atoms, had a stage for which no path to a stable product was found, and the other five were off by 0.8 eV on average (about 80%). RPBE has no dispersion term, so can put a state that dispersion binds, as it does a large adsorbed molecule, far too high. The methods' agreement is therefore also counted without it."}], "members": [{"member": "F", "note": "Its own record lists a doubt. A proton is held on the way by the surface's own F, so the surface helps this path as a base or a relay would. The Si–Ge bond parts before saddle 2, as the proton makes a new HF with a Ge atom's F. That saddle, which sets the barrier, is this HF's splitting on Ge. ", "r²SCAN+rVV10": 1.17, "CCSD(T) on a cluster": 1.38, "HSE06-D3(BJ)": 1.37, "rev-vdW-DF2": 1.14, "RPBE": 1.26, "ωB97M-V": 1.33}, {"member": "Cl", "note": "Its own record lists a doubt. Its layer is crowded, and the value includes that strain or its relief. A proton is held on the way by the surface's own Cl, so the surface helps this path as a base or a relay would. ", "r²SCAN+rVV10": 1.5, "HSE06-D3(BJ)": 1.55, "rev-vdW-DF2": 1.44, "RPBE": 1.92, "ωB97M-V": 1.44}], "agreement": {"margin": 0.03, "all methods but CCSD(T) on a cluster and RPBE": {"on_each_member's_sign": {"agree": 2, "disagree": 0}, "on_each_pair's_order": {"agree": 1, "disagree": 0}}, "all methods": {"on_each_member's_sign": {"agree": 2, "disagree": 0}, "on_each_pair's_order": {"agree": 1, "disagree": 0}}, "HSE06-D3(BJ) against r²SCAN+rVV10": {"on_each_member's_sign": {"agree": 2, "disagree": 0}, "on_each_pair's_order": {"agree": 1, "disagree": 0}, "mean_difference": 0.125, "mean_absolute_difference_as_percent_of_the_mean_size": 9.4, "mean_absolute_difference_in_changes_between_members_as_percent_of_their_mean_size": 45.5}, "rev-vdW-DF2 against r²SCAN+rVV10": {"on_each_member's_sign": {"agree": 2, "disagree": 0}, "on_each_pair's_order": {"agree": 1, "disagree": 0}, "mean_difference": -0.045, "mean_absolute_difference_as_percent_of_the_mean_size": 3.4, "mean_absolute_difference_in_changes_between_members_as_percent_of_their_mean_size": 9.1}, "ωB97M-V against r²SCAN+rVV10": {"on_each_member's_sign": {"agree": 2, "disagree": 0}, "on_each_pair's_order": {"agree": 1, "disagree": 0}, "mean_difference": 0.05, "mean_absolute_difference_as_percent_of_the_mean_size": 8.2, "mean_absolute_difference_in_changes_between_members_as_percent_of_their_mean_size": 66.7}, "RPBE against r²SCAN+rVV10": {"on_each_member's_sign": {"agree": 2, "disagree": 0}, "on_each_pair's_order": {"agree": 1, "disagree": 0}, "mean_difference": 0.255, "mean_absolute_difference_as_percent_of_the_mean_size": 19.1, "mean_absolute_difference_in_changes_between_members_as_percent_of_their_mean_size": 100.0}}}, {"quantity": "the largest rise on the whole way from the reactants to the products, any desorption included, in eV", "methods_and_checks": [{"for": ["F"], "about": "Plane-wave PAW DFT on slabs in the DFT code, with no zero-point terms. A learned potential proposed the structures, r²SCAN+rVV10 converged them, and any other method is a single point on those. Where 17 saddles from the same search were set against experiments, mostly for small molecules on silicon and metals, r²SCAN+rVV10's energy from the gas was off by 0.38 eV on average (70% of their mean size), and too low in 16. Against seven measured activation energies of eliminations from silanes, halodisilanes and germanes in the gas, r²SCAN+rVV10 with zero-point terms was off by 0.18 eV on average (8%), and missed our mark on the changes between like reactions (0.28 eV off, or about 100% of their mean size). On those molecules ωB97M-V (7%) and CCSD(T) (5%) met our marks. The highest step of one atom's removal didn't predict the measured activation energies of eight whole etches of Si and SiO₂, and missed our mark. Three of those, all by halogens or their atoms, had a stage for which no path to a stable product was found, and the other five were off by 0.8 eV on average (about 80%). RPBE has no dispersion term, so can put a state that dispersion binds, as it does a large adsorbed molecule, far too high. The methods' agreement is therefore also counted without it. A value “on a cluster” is a hybrid's on the slab, corrected to the named method on a cluster that is cut from it, and so isn't independent of that hybrid's."}, {"for": ["Cl"], "about": "Plane-wave PAW DFT on slabs in the DFT code, with no zero-point terms. A learned potential proposed the structures, r²SCAN+rVV10 converged them, and any other method is a single point on those. Where 17 saddles from the same search were set against experiments, mostly for small molecules on silicon and metals, r²SCAN+rVV10's energy from the gas was off by 0.38 eV on average (70% of their mean size), and too low in 16. Against seven measured activation energies of eliminations from silanes, halodisilanes and germanes in the gas, r²SCAN+rVV10 with zero-point terms was off by 0.18 eV on average (8%), and missed our mark on the changes between like reactions (0.28 eV off, or about 100% of their mean size). On those molecules ωB97M-V (7%) and CCSD(T) (5%) met our marks. The highest step of one atom's removal didn't predict the measured activation energies of eight whole etches of Si and SiO₂, and missed our mark. Three of those, all by halogens or their atoms, had a stage for which no path to a stable product was found, and the other five were off by 0.8 eV on average (about 80%). RPBE has no dispersion term, so can put a state that dispersion binds, as it does a large adsorbed molecule, far too high. The methods' agreement is therefore also counted without it."}], "members": [{"member": "F", "note": "Its own record lists a doubt. A proton is held on the way by the surface's own F, so the surface helps this path as a base or a relay would. The Si–Ge bond parts before saddle 2, as the proton makes a new HF with a Ge atom's F. That saddle, which sets the barrier, is this HF's splitting on Ge. ", "r²SCAN+rVV10": 1.17, "CCSD(T) on a cluster": 1.38, "HSE06-D3(BJ)": 1.37, "rev-vdW-DF2": 1.14, "RPBE": 1.26, "ωB97M-V": 1.33}, {"member": "Cl", "note": "Its own record lists a doubt. Its layer is crowded, and the value includes that strain or its relief. A proton is held on the way by the surface's own Cl, so the surface helps this path as a base or a relay would. ", "r²SCAN+rVV10": 1.5, "HSE06-D3(BJ)": 1.55, "rev-vdW-DF2": 1.44, "RPBE": 1.98, "ωB97M-V": 1.44}], "agreement": {"margin": 0.03, "all methods but CCSD(T) on a cluster and RPBE": {"on_each_member's_sign": {"agree": 2, "disagree": 0}, "on_each_pair's_order": {"agree": 1, "disagree": 0}}, "all methods": {"on_each_member's_sign": {"agree": 2, "disagree": 0}, "on_each_pair's_order": {"agree": 1, "disagree": 0}}, "HSE06-D3(BJ) against r²SCAN+rVV10": {"on_each_member's_sign": {"agree": 2, "disagree": 0}, "on_each_pair's_order": {"agree": 1, "disagree": 0}, "mean_difference": 0.125, "mean_absolute_difference_as_percent_of_the_mean_size": 9.4, "mean_absolute_difference_in_changes_between_members_as_percent_of_their_mean_size": 45.5}, "rev-vdW-DF2 against r²SCAN+rVV10": {"on_each_member's_sign": {"agree": 2, "disagree": 0}, "on_each_pair's_order": {"agree": 1, "disagree": 0}, "mean_difference": -0.045, "mean_absolute_difference_as_percent_of_the_mean_size": 3.4, "mean_absolute_difference_in_changes_between_members_as_percent_of_their_mean_size": 9.1}, "ωB97M-V against r²SCAN+rVV10": {"on_each_member's_sign": {"agree": 2, "disagree": 0}, "on_each_pair's_order": {"agree": 1, "disagree": 0}, "mean_difference": 0.05, "mean_absolute_difference_as_percent_of_the_mean_size": 8.2, "mean_absolute_difference_in_changes_between_members_as_percent_of_their_mean_size": 66.7}, "RPBE against r²SCAN+rVV10": {"on_each_member's_sign": {"agree": 2, "disagree": 0}, "on_each_pair's_order": {"agree": 1, "disagree": 0}, "mean_difference": 0.285, "mean_absolute_difference_as_percent_of_the_mean_size": 21.3, "mean_absolute_difference_in_changes_between_members_as_percent_of_their_mean_size": 118.2}}}, {"quantity": "the saddle's energy from the gas, in eV", "methods_and_checks": [{"for": ["F"], "about": "Plane-wave PAW DFT on slabs in the DFT code, with no zero-point terms. A learned potential proposed the structures, r²SCAN+rVV10 converged them, and any other method is a single point on those. Where 17 saddles from the same search were set against experiments, mostly for small molecules on silicon and metals, r²SCAN+rVV10's energy from the gas was off by 0.38 eV on average (70% of their mean size), and too low in 16. Against seven measured activation energies of eliminations from silanes, halodisilanes and germanes in the gas, r²SCAN+rVV10 with zero-point terms was off by 0.18 eV on average (8%), and missed our mark on the changes between like reactions (0.28 eV off, or about 100% of their mean size). On those molecules ωB97M-V (7%) and CCSD(T) (5%) met our marks. The highest step of one atom's removal didn't predict the measured activation energies of eight whole etches of Si and SiO₂, and missed our mark. Three of those, all by halogens or their atoms, had a stage for which no path to a stable product was found, and the other five were off by 0.8 eV on average (about 80%). RPBE has no dispersion term, so can put a state that dispersion binds, as it does a large adsorbed molecule, far too high. The methods' agreement is therefore also counted without it. A value “on a cluster” is a hybrid's on the slab, corrected to the named method on a cluster that is cut from it, and so isn't independent of that hybrid's."}, {"for": ["Cl"], "about": "Plane-wave PAW DFT on slabs in the DFT code, with no zero-point terms. A learned potential proposed the structures, r²SCAN+rVV10 converged them, and any other method is a single point on those. Where 17 saddles from the same search were set against experiments, mostly for small molecules on silicon and metals, r²SCAN+rVV10's energy from the gas was off by 0.38 eV on average (70% of their mean size), and too low in 16. Against seven measured activation energies of eliminations from silanes, halodisilanes and germanes in the gas, r²SCAN+rVV10 with zero-point terms was off by 0.18 eV on average (8%), and missed our mark on the changes between like reactions (0.28 eV off, or about 100% of their mean size). On those molecules ωB97M-V (7%) and CCSD(T) (5%) met our marks. The highest step of one atom's removal didn't predict the measured activation energies of eight whole etches of Si and SiO₂, and missed our mark. Three of those, all by halogens or their atoms, had a stage for which no path to a stable product was found, and the other five were off by 0.8 eV on average (about 80%). RPBE has no dispersion term, so can put a state that dispersion binds, as it does a large adsorbed molecule, far too high. The methods' agreement is therefore also counted without it."}], "members": [{"member": "F", "note": "Its own record lists a doubt. A proton is held on the way by the surface's own F, so the surface helps this path as a base or a relay would. The Si–Ge bond parts before saddle 2, as the proton makes a new HF with a Ge atom's F. That saddle, which sets the barrier, is this HF's splitting on Ge. ", "r²SCAN+rVV10": 0.63, "CCSD(T) on a cluster": 0.92, "HSE06-D3(BJ)": 0.96, "rev-vdW-DF2": 0.69, "RPBE": 1.18, "ωB97M-V": 0.82}, {"member": "Cl", "note": "Its own record lists a doubt. Its layer is crowded, and the value includes that strain or its relief. A proton is held on the way by the surface's own Cl, so the surface helps this path as a base or a relay would. ", "r²SCAN+rVV10": 1.31, "HSE06-D3(BJ)": 1.36, "rev-vdW-DF2": 1.28, "RPBE": 1.98, "ωB97M-V": 1.26}], "agreement": {"margin": 0.03, "all methods but CCSD(T) on a cluster and RPBE": {"on_each_member's_sign": {"agree": 2, "disagree": 0}, "on_each_pair's_order": {"agree": 1, "disagree": 0}}, "all methods": {"on_each_member's_sign": {"agree": 2, "disagree": 0}, "on_each_pair's_order": {"agree": 1, "disagree": 0}}, "HSE06-D3(BJ) against r²SCAN+rVV10": {"on_each_member's_sign": {"agree": 2, "disagree": 0}, "on_each_pair's_order": {"agree": 1, "disagree": 0}, "mean_difference": 0.19, "mean_absolute_difference_as_percent_of_the_mean_size": 19.6, "mean_absolute_difference_in_changes_between_members_as_percent_of_their_mean_size": 41.2}, "rev-vdW-DF2 against r²SCAN+rVV10": {"on_each_member's_sign": {"agree": 2, "disagree": 0}, "on_each_pair's_order": {"agree": 1, "disagree": 0}, "mean_difference": 0.015, "mean_absolute_difference_as_percent_of_the_mean_size": 4.6, "mean_absolute_difference_in_changes_between_members_as_percent_of_their_mean_size": 13.2}, "ωB97M-V against r²SCAN+rVV10": {"on_each_member's_sign": {"agree": 2, "disagree": 0}, "on_each_pair's_order": {"agree": 1, "disagree": 0}, "mean_difference": 0.07, "mean_absolute_difference_as_percent_of_the_mean_size": 12.4, "mean_absolute_difference_in_changes_between_members_as_percent_of_their_mean_size": 35.3}, "RPBE against r²SCAN+rVV10": {"on_each_member's_sign": {"agree": 2, "disagree": 0}, "on_each_pair's_order": {"agree": 1, "disagree": 0}, "mean_difference": 0.61, "mean_absolute_difference_as_percent_of_the_mean_size": 62.9, "mean_absolute_difference_in_changes_between_members_as_percent_of_their_mean_size": 17.6}}}, {"quantity": "the adsorption energy, in eV", "methods_and_checks": [{"for": ["F"], "about": "Plane-wave PAW DFT on slabs in the DFT code, with no zero-point terms. A learned potential proposed the structures, r²SCAN+rVV10 converged them, and any other method is a single point on those. Where 17 saddles from the same search were set against experiments, mostly for small molecules on silicon and metals, r²SCAN+rVV10's energy from the gas was off by 0.38 eV on average (70% of their mean size), and too low in 16. Against seven measured activation energies of eliminations from silanes, halodisilanes and germanes in the gas, r²SCAN+rVV10 with zero-point terms was off by 0.18 eV on average (8%), and missed our mark on the changes between like reactions (0.28 eV off, or about 100% of their mean size). On those molecules ωB97M-V (7%) and CCSD(T) (5%) met our marks. The highest step of one atom's removal didn't predict the measured activation energies of eight whole etches of Si and SiO₂, and missed our mark. Three of those, all by halogens or their atoms, had a stage for which no path to a stable product was found, and the other five were off by 0.8 eV on average (about 80%). RPBE has no dispersion term, so can put a state that dispersion binds, as it does a large adsorbed molecule, far too high. The methods' agreement is therefore also counted without it. A value “on a cluster” is a hybrid's on the slab, corrected to the named method on a cluster that is cut from it, and so isn't independent of that hybrid's."}, {"for": ["Cl"], "about": "Plane-wave PAW DFT on slabs in the DFT code, with no zero-point terms. A learned potential proposed the structures, r²SCAN+rVV10 converged them, and any other method is a single point on those. Where 17 saddles from the same search were set against experiments, mostly for small molecules on silicon and metals, r²SCAN+rVV10's energy from the gas was off by 0.38 eV on average (70% of their mean size), and too low in 16. Against seven measured activation energies of eliminations from silanes, halodisilanes and germanes in the gas, r²SCAN+rVV10 with zero-point terms was off by 0.18 eV on average (8%), and missed our mark on the changes between like reactions (0.28 eV off, or about 100% of their mean size). On those molecules ωB97M-V (7%) and CCSD(T) (5%) met our marks. The highest step of one atom's removal didn't predict the measured activation energies of eight whole etches of Si and SiO₂, and missed our mark. Three of those, all by halogens or their atoms, had a stage for which no path to a stable product was found, and the other five were off by 0.8 eV on average (about 80%). RPBE has no dispersion term, so can put a state that dispersion binds, as it does a large adsorbed molecule, far too high. The methods' agreement is therefore also counted without it."}], "members": [{"member": "F", "note": "Its own record lists a doubt.", "r²SCAN+rVV10": -0.54, "CCSD(T) on a cluster": -0.46, "HSE06-D3(BJ)": -0.42, "rev-vdW-DF2": -0.44, "RPBE": -0.08, "ωB97M-V": -0.51}, {"member": "Cl", "note": "Its own record lists a doubt. Its layer is crowded, and the value includes that strain or its relief.", "r²SCAN+rVV10": -0.18, "HSE06-D3(BJ)": -0.19, "rev-vdW-DF2": -0.16, "RPBE": 0.06, "ωB97M-V": -0.18}], "agreement": {"margin": 0.03, "all methods but CCSD(T) on a cluster and RPBE": {"on_each_member's_sign": {"agree": 2, "disagree": 0}, "on_each_pair's_order": {"agree": 1, "disagree": 0}}, "all methods": {"on_each_member's_sign": {"agree": 1, "disagree": 1}, "on_each_pair's_order": {"agree": 1, "disagree": 0}}, "HSE06-D3(BJ) against r²SCAN+rVV10": {"on_each_member's_sign": {"agree": 2, "disagree": 0}, "on_each_pair's_order": {"agree": 1, "disagree": 0}, "mean_difference": 0.055, "mean_absolute_difference_as_percent_of_the_mean_size": 18.1, "mean_absolute_difference_in_changes_between_members_as_percent_of_their_mean_size": 36.1}, "rev-vdW-DF2 against r²SCAN+rVV10": {"on_each_member's_sign": {"agree": 2, "disagree": 0}, "on_each_pair's_order": {"agree": 1, "disagree": 0}, "mean_difference": 0.06, "mean_absolute_difference_as_percent_of_the_mean_size": 16.7, "mean_absolute_difference_in_changes_between_members_as_percent_of_their_mean_size": 22.2}, "ωB97M-V against r²SCAN+rVV10": {"on_each_member's_sign": {"agree": 2, "disagree": 0}, "on_each_pair's_order": {"agree": 1, "disagree": 0}, "mean_difference": 0.015, "mean_absolute_difference_as_percent_of_the_mean_size": 4.2, "mean_absolute_difference_in_changes_between_members_as_percent_of_their_mean_size": 8.3}, "RPBE against r²SCAN+rVV10": {"on_each_member's_sign": {"agree": 1, "disagree": 1}, "on_each_pair's_order": {"agree": 1, "disagree": 0}, "mean_difference": 0.35, "mean_absolute_difference_as_percent_of_the_mean_size": 97.2, "mean_absolute_difference_in_changes_between_members_as_percent_of_their_mean_size": 61.1}}}, {"quantity": "the reaction energy, in eV", "methods_and_checks": [{"for": ["F"], "about": "Plane-wave PAW DFT on slabs in the DFT code, with no zero-point terms. A learned potential proposed the structures, r²SCAN+rVV10 converged them, and any other method is a single point on those. Where 17 saddles from the same search were set against experiments, mostly for small molecules on silicon and metals, r²SCAN+rVV10's energy from the gas was off by 0.38 eV on average (70% of their mean size), and too low in 16. Against seven measured activation energies of eliminations from silanes, halodisilanes and germanes in the gas, r²SCAN+rVV10 with zero-point terms was off by 0.18 eV on average (8%), and missed our mark on the changes between like reactions (0.28 eV off, or about 100% of their mean size). On those molecules ωB97M-V (7%) and CCSD(T) (5%) met our marks. The highest step of one atom's removal didn't predict the measured activation energies of eight whole etches of Si and SiO₂, and missed our mark. Three of those, all by halogens or their atoms, had a stage for which no path to a stable product was found, and the other five were off by 0.8 eV on average (about 80%). RPBE has no dispersion term, so can put a state that dispersion binds, as it does a large adsorbed molecule, far too high. The methods' agreement is therefore also counted without it. A value “on a cluster” is a hybrid's on the slab, corrected to the named method on a cluster that is cut from it, and so isn't independent of that hybrid's."}, {"for": ["Cl"], "about": "Plane-wave PAW DFT on slabs in the DFT code, with no zero-point terms. A learned potential proposed the structures, r²SCAN+rVV10 converged them, and any other method is a single point on those. Where 17 saddles from the same search were set against experiments, mostly for small molecules on silicon and metals, r²SCAN+rVV10's energy from the gas was off by 0.38 eV on average (70% of their mean size), and too low in 16. Against seven measured activation energies of eliminations from silanes, halodisilanes and germanes in the gas, r²SCAN+rVV10 with zero-point terms was off by 0.18 eV on average (8%), and missed our mark on the changes between like reactions (0.28 eV off, or about 100% of their mean size). On those molecules ωB97M-V (7%) and CCSD(T) (5%) met our marks. The highest step of one atom's removal didn't predict the measured activation energies of eight whole etches of Si and SiO₂, and missed our mark. Three of those, all by halogens or their atoms, had a stage for which no path to a stable product was found, and the other five were off by 0.8 eV on average (about 80%). RPBE has no dispersion term, so can put a state that dispersion binds, as it does a large adsorbed molecule, far too high. The methods' agreement is therefore also counted without it."}], "members": [{"member": "F", "note": "Its own record lists a doubt.", "r²SCAN+rVV10": -1.11, "CCSD(T) on a cluster": -1.06, "HSE06-D3(BJ)": -0.84, "rev-vdW-DF2": -0.85, "RPBE": -0.44, "ωB97M-V": -1.09}, {"member": "Cl", "note": "Its own record lists a doubt. Its layer is crowded, and the value includes that strain or its relief.", "r²SCAN+rVV10": -0.69, "HSE06-D3(BJ)": -0.61, "rev-vdW-DF2": -0.4, "RPBE": 0.29, "ωB97M-V": -0.91}], "agreement": {"margin": 0.03, "all methods but CCSD(T) on a cluster and RPBE": {"on_each_member's_sign": {"agree": 2, "disagree": 0}, "on_each_pair's_order": {"agree": 1, "disagree": 0}}, "all methods": {"on_each_member's_sign": {"agree": 1, "disagree": 1}, "on_each_pair's_order": {"agree": 1, "disagree": 0}}, "HSE06-D3(BJ) against r²SCAN+rVV10": {"on_each_member's_sign": {"agree": 2, "disagree": 0}, "on_each_pair's_order": {"agree": 1, "disagree": 0}, "mean_difference": 0.175, "mean_absolute_difference_as_percent_of_the_mean_size": 19.4, "mean_absolute_difference_in_changes_between_members_as_percent_of_their_mean_size": 45.2}, "rev-vdW-DF2 against r²SCAN+rVV10": {"on_each_member's_sign": {"agree": 2, "disagree": 0}, "on_each_pair's_order": {"agree": 1, "disagree": 0}, "mean_difference": 0.275, "mean_absolute_difference_as_percent_of_the_mean_size": 30.6, "mean_absolute_difference_in_changes_between_members_as_percent_of_their_mean_size": 7.1}, "ωB97M-V against r²SCAN+rVV10": {"on_each_member's_sign": {"agree": 2, "disagree": 0}, "on_each_pair's_order": {"agree": 1, "disagree": 0}, "mean_difference": -0.1, "mean_absolute_difference_as_percent_of_the_mean_size": 13.3, "mean_absolute_difference_in_changes_between_members_as_percent_of_their_mean_size": 57.1}, "RPBE against r²SCAN+rVV10": {"on_each_member's_sign": {"agree": 1, "disagree": 1}, "on_each_pair's_order": {"agree": 1, "disagree": 0}, "mean_difference": 0.825, "mean_absolute_difference_as_percent_of_the_mean_size": 91.7, "mean_absolute_difference_in_changes_between_members_as_percent_of_their_mean_size": 73.8}}}]}